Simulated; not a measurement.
{"formula": "BaCoP2O7", "space_group": "P-1", "property": "Raman spectrum", "method": {"name": "harmonic modes at Γ, from force constants by displacements in r²SCAN+U, and Raman tensors by perturbation theory in PBEsol, with Placzek's formula for a powder's areas at 532 nm and 300 K, off resonance", "program": "The DFT code, with our own scripts for the modes, their symmetries and their areas", "known_error": "In our tests on 11 magnets with a gap, ten of them with a U, half of 62 measured Raman lines were met within 1.2%, and nine in ten within 3.8%."}, "notes": ["Strongest means of largest area. Widths aren't calculated, and a narrow line may stand taller.", "At third order the DFT code takes a magnet only in a GGA without a U, whose gap is usually far too narrow, and the response may then be several times too large. So the lines' areas, the permittivity and any longitudinal frequency are unsettled, and nothing that rests on them counts as a value.", "Only a few kinds of bond are examined in naming a mode's motion, so it may also stretch others.", "Scattering by magnons is left out.", "The remaining notes are on the crystal's structure and ground state.", "In our tests on oxides, the gap in r²SCAN with a U missed measured ones by 0.5 eV on average, and was about as often too wide as too narrow.", "r²SCAN+U can choose the wrong magnetic order, or give one to a crystal that really has none."], "caution": "Some of these results are doubtful; see the notes after them.", "structure": {"cell": {"a": 5.337, "b": 7.33, "c": 7.596, "alpha": 102.75, "beta": 91.89, "gamma": 94.03}, "sites": [["Ba", "2i", 0.2037, 0.2761, 0.4316], ["Co", "2i", 0.1975, 0.1157, 0.8958], ["P", "2i", 0.2912, 0.6884, 0.9008], ["P", "2i", 0.2995, 0.7682, 0.2869], ["O", "2i", 0.0722, 0.8867, 0.2999], ["O", "2i", 0.1048, 0.8438, 0.9105], ["O", "2i", 0.2123, 0.52, 0.7554], ["O", "2i", 0.2726, 0.6262, 0.0912], ["O", "2i", 0.2957, 0.6511, 0.4272], ["O", "2i", 0.4394, 0.2278, 0.1059], ["O", "2i", 0.4533, 0.1113, 0.7032]], "relaxed_in": "r²SCAN+U (U = 2.3 eV on Co)", "starting_structure": "a measured one from the Crystallography Open Database"}, "values": {"lines_allowed_by_symmetry": 33, "strongest_line_cm-1": null, "strongest_line_percent_of_area": null, "strongest_line_efficiency_1e-9_per_cm_per_sr": null, "total_efficiency_1e-9_per_cm_per_sr": null, "lines": [{"frequency_cm-1": 61, "symmetry": "Ag", "area_percent_of_strongest": null, "kinetic_energy_and_motion": "Ba 54%, O 20%, Co 17%"}, {"frequency_cm-1": 76, "symmetry": "Ag", "area_percent_of_strongest": null, "kinetic_energy_and_motion": "Ba 67%, O 16%"}, {"frequency_cm-1": 101, "symmetry": "Ag", "area_percent_of_strongest": null, "kinetic_energy_and_motion": "Ba 61%, O 27%"}, {"frequency_cm-1": 108, "symmetry": "Ag", "area_percent_of_strongest": null, "kinetic_energy_and_motion": "Ba 47%, Co 24%, O 21%"}, {"frequency_cm-1": 118, "symmetry": "Ag", "area_percent_of_strongest": null, "kinetic_energy_and_motion": "Ba 44%, O 33%"}, {"frequency_cm-1": 134, "symmetry": "Ag", "area_percent_of_strongest": null, "kinetic_energy_and_motion": "O 62%, Co 23%"}, {"frequency_cm-1": 140, "symmetry": "Ag", "area_percent_of_strongest": null, "kinetic_energy_and_motion": "O 47%, Co 32%"}, {"frequency_cm-1": 154, "symmetry": "Ag", "area_percent_of_strongest": null, "kinetic_energy_and_motion": "O 71%, P 24%"}, {"frequency_cm-1": 163, "symmetry": "Ag", "area_percent_of_strongest": null, "kinetic_energy_and_motion": "O 75%, P 23%"}, {"frequency_cm-1": 178, "symmetry": "Ag", "area_percent_of_strongest": null, "kinetic_energy_and_motion": "O 51%, Co 29%, P 17%"}, {"frequency_cm-1": 202, "symmetry": "Ag", "area_percent_of_strongest": null, "kinetic_energy_and_motion": "O 72%, Co 25%"}, {"frequency_cm-1": 205, "symmetry": "Ag", "area_percent_of_strongest": null, "kinetic_energy_and_motion": "O 69%, Co 23%"}, {"frequency_cm-1": 232, "symmetry": "Ag", "area_percent_of_strongest": null, "kinetic_energy_and_motion": "O 64%, Co 22%"}, {"frequency_cm-1": 281, "symmetry": "Ag", "area_percent_of_strongest": null, "kinetic_energy_and_motion": "O 62%, Co 28%; bends P₂O₇ groups"}, {"frequency_cm-1": 303, "symmetry": "Ag", "area_percent_of_strongest": null, "kinetic_energy_and_motion": "O 62%, Co 32%"}, {"frequency_cm-1": 333, "symmetry": "Ag", "area_percent_of_strongest": null, "kinetic_energy_and_motion": "O 89%; bends P₂O₇ groups"}, {"frequency_cm-1": 349, "symmetry": "Ag", "area_percent_of_strongest": null, "kinetic_energy_and_motion": "O 88%; bends P₂O₇ groups"}, {"frequency_cm-1": 378, "symmetry": "Ag", "area_percent_of_strongest": null, "kinetic_energy_and_motion": "O 81%, P 18%; bends P₂O₇ groups"}, {"frequency_cm-1": 461, "symmetry": "Ag", "area_percent_of_strongest": null, "kinetic_energy_and_motion": "O 92%; bends P₂O₇ groups"}, {"frequency_cm-1": 486, "symmetry": "Ag", "area_percent_of_strongest": null, "kinetic_energy_and_motion": "O 85%; bends P₂O₇ groups"}, {"frequency_cm-1": 496, "symmetry": "Ag", "area_percent_of_strongest": null, "kinetic_energy_and_motion": "O 78%, P 22%; bends P₂O₇ groups"}, {"frequency_cm-1": 530, "symmetry": "Ag", "area_percent_of_strongest": null, "kinetic_energy_and_motion": "O 73%, P 26%; bends P₂O₇ groups"}, {"frequency_cm-1": 565, "symmetry": "Ag", "area_percent_of_strongest": null, "kinetic_energy_and_motion": "O 64%, P 33%; bends P₂O₇ groups"}, {"frequency_cm-1": 585, "symmetry": "Ag", "area_percent_of_strongest": null, "kinetic_energy_and_motion": "O 73%, P 24%; bends P₂O₇ groups"}, {"frequency_cm-1": 617, "symmetry": "Ag", "area_percent_of_strongest": null, "kinetic_energy_and_motion": "O 85%; bends P₂O₇ groups"}, {"frequency_cm-1": 769, "symmetry": "Ag", "area_percent_of_strongest": null, "kinetic_energy_and_motion": "O 58%, P 42%; stretches P–O symmetrically"}, {"frequency_cm-1": 909, "symmetry": "Ag", "area_percent_of_strongest": null, "kinetic_energy_and_motion": "O 78%, P 22%; stretches P–O antisymmetrically"}, {"frequency_cm-1": 974, "symmetry": "Ag", "area_percent_of_strongest": null, "kinetic_energy_and_motion": "O 91%; stretches P–O"}, {"frequency_cm-1": 1012, "symmetry": "Ag", "area_percent_of_strongest": null, "kinetic_energy_and_motion": "O 66%, P 34%; stretches P–O antisymmetrically"}, {"frequency_cm-1": 1042, "symmetry": "Ag", "area_percent_of_strongest": null, "kinetic_energy_and_motion": "O 74%, P 26%; stretches P–O"}, {"frequency_cm-1": 1063, "symmetry": "Ag", "area_percent_of_strongest": null, "kinetic_energy_and_motion": "O 58%, P 42%; stretches P–O antisymmetrically"}, {"frequency_cm-1": 1135, "symmetry": "Ag", "area_percent_of_strongest": null, "kinetic_energy_and_motion": "O 58%, P 42%; stretches P–O antisymmetrically"}, {"frequency_cm-1": 1217, "symmetry": "Ag", "area_percent_of_strongest": null, "kinetic_energy_and_motion": "O 57%, P 43%; stretches P–O antisymmetrically"}], "optical_modes_by_where_symmetry_allows_them": {"Raman": "33Ag", "infrared": "30Au"}, "mean_electronic_permittivity_in_PBEsol": null}, "ground_state": {"method": "r²SCAN+U", "program": "dft", "energy_above_hull_meV_per_atom": 0, "magnetic_order": "antiferromagnetic"}, "notes_on_the_results": {"notes": ["Those differ slightly, which adds to the error of any difference between the runs, and can by itself fail a check.", "By the unsettled areas, the line of largest area, at 61 cm⁻¹ and of symmetry Ag, has an efficiency of 260 × 10⁻⁹ per cm and steradian, and 17% of the area of all the lines. Together, they have 1518 × 10⁻⁹ per cm and steradian.", "In the vibration at 61 cm⁻¹, with the largest move of an atom taken as 0.1 Å, the first-order changes of length include −0.02 to +0.05 Å for Co–O (2.01 to 2.21 Å long, and changing most at 2.21) and −0.04 to +0.11 Å for Ba–O (2.70 to 3.22 Å long, and changing most at 3.22).", "For the three strongest lines by the unsettled areas, the sites with at least 15% of the kinetic energy are: Ba (54%) and Co (17%) in the Ag line at 61 cm⁻¹; Co (32%) and O1 (18%) in the Ag line at 140 cm⁻¹; Co (22%) and O2 (21%) in the Ag line at 232 cm⁻¹. An element's sites are numbered in the structure's order.", "With a least direct gap of only 0.55 eV in PBEsol, the Raman strengths are rough, and in our test a gap of 1.2 eV gave ZnO the wrong strongest line. They grow fast as a gap narrows, so any error in the gap shows in them, and a laser of 2.33 eV that is near the real gap, or above it, gives other strengths, by resonance.", "A separate calculation of its harmonic spectrum, by frozen waves, found no imaginary mode at its own wavevectors."]}, "run_times": {"this_property": ["r²SCAN+U finite-difference Γ-point phonons with their ground state (44 atoms, 18 k-points, spin-polarised): 4.7 h on 16 vCPUs (AMD EPYC).", "PBEsol single point (44 atoms, 18 k-points, spin-polarised): 19 s on 16 vCPUs (Intel Xeon).", "PBEsol DFPT Raman tensors and χ⁽²⁾ with their ground state (44 atoms, 3×3×3 k-mesh, 4×4×4 k-mesh for the field's response in a reduced basis, spin-polarised): 68 min on 32 vCPUs (AMD EPYC).", "PBEsol single point, 2 runs (44 atoms, spin-polarised): 30 s (18 k-points) and 4.6 min (80 k-points) on 16 vCPUs.", "PBEsol single point with band energies, 2 runs (44 atoms, 80 k-points, spin-polarised): 5.8 min (bands at 68 k-points) and 6.6 min (bands at 155 k-points) on 16 vCPUs (Intel Xeon).", "Together these used 116 vCPU-hours."]}}